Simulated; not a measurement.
{"material": "amorphous SiO₂/largely crystalline HfO₂ with an oxide layer of 50% Dy and 50% La, at 3.6×10¹⁴ cations/cm²", "family": "thinner and thicker dipole layers between amorphous silica and largely crystalline hafnia", "design": {"dopant": "La", "codopant": "Dy", "share": 50, "cations": 4}, "added_cations_1e14_per_cm2": {"Dy": 1.81, "La": 1.81}, "method": "Learned potentials made this structure. NEP89 quenched the two films, and PET-MAD relaxed them, and then, with every mass set to 25 u, melted the middle of the stack at 5000 K, held it at 3200 K for 4.5 ps, cooled it to 1400 K in 9 ps and then to 100 K, and relaxed it. r²SCAN in our DFT code at 500 eV (PAW, Γ point, dipole correction) then relaxed it for up to 12 steps, towards 0.12 eV/Å. Atoms tagged 0 stayed where the potentials put them, and those tagged 2 moved as one body. The undoped stacks' and crystalline oxides' values were calculated beforehand in our DFT code, with the same PAW files. A threshold shift is the vacuum step of a blank, which is the same stack with a layer of HfO₂, less this stack's. The learned potential is poor for open 4f shells, so it melted Y in place of Dy, and only the DFT relaxation tells the two apart. There Dy is trivalent, with its 4f electrons held in the core, so their levels are left out of the gap. The blank's layer has as many cations as this one. What HSE06 adds to the blank is taken from a blank with eight. No cell was tested for whether bonds still join the silica to the hafnia.", "check_against_measurements": "At this dose the method failed its check. With La, Al and Y, mean shifts from the blank were 0.165 V off, where predicting no shift gives 0.166, though the three came out in the measured order. From the stack with no layer, which wasn't the check's zero, they were 0.05 V off. The measured values were interpolated or scaled from other doses, and the other elements and quantities are unchecked at this one. Measured with Dy alone, in other stacks: about −0.25 V from a 1 nm cap, of which an unknown share reached the interface (Van Elshocht et al., Journal of Vacuum Science and Technology B 27, 209, 2009). Measured with La alone, in other stacks: −55 mV for each 10¹⁴/cm² (Suarez-Segovia et al., IEEE Electron Device Letters), and −0.35 V from a cap of unknown dose (Sato et al., VLSI Symposium 2008).", "limits": "There is no silicon channel, gate metal or fixed charge, and the layer was put at the interface by hand. The potentials have no explicit long-range electrostatics. PET-MAD's energies favour large dipoles more than r²SCAN's do, so it probably exaggerates differences between layers. The slab's free faces can set its gap. The melt's height is fixed by an assumed volume for each oxide, which the added thickness mostly repeats.", "note": "This is one small glass. Its step scatters from glass to glass by 0.6 to 1.2 V, depending on the layer, so only the mean of many is a prediction. A state's shares are as our DFT code divides it among the atoms, and another division would give other shares.", "caution": "Some of these results are doubtful; see the notes after them.", "zero_of_the_shifts": "The blank only adds HfO₂ to HfO₂, which should shift nothing, yet its vacuum step lies 0.21 ± 0.05 V from that of the stack with no layer, for an unknown cause. So the zero of these shifts is unsure by about that much, and those from the blank were mostly more negative than the measured ones.", "threshold_shift_of_all_cells_V": {"mean": -0.312, "standard_error": 0.072, "cells": 128, "mean_from_the_stack_with_no_layer": -0.099}, "r2SCAN": {"vacuum_step_hafnia_less_silica_eV": -1.304, "slab_gap_eV": 4.568, "highest_filled_state_shares": {"O": 0.95, "Si": 0.0, "Hf": 0.05, "Dy": 0.0, "La": 0.0}, "lowest_empty_state_shares": {"O": 0.4, "Si": 0.0, "Hf": 0.6, "Dy": 0.0, "La": 0.01}, "threshold_shift_V": 0.979, "largest_force_left_eV_per_angstrom": 0.519, "dopants": {"Dy": {"effective_coordination_number": 5.43, "oxygen_bond_angstrom": 2.28, "share_of_its_oxygens_on_Si": 0.8, "share_of_its_oxygens_on_Hf": 0.5}, "La": {"effective_coordination_number": 4.6, "oxygen_bond_angstrom": 2.408, "share_of_its_oxygens_on_Si": 0.6, "share_of_its_oxygens_on_Hf": 0.5}}, "Si_O_Si_bridges": 42, "oxygens_on_one_Si": 13, "O_O_bonds": 0}, "structure_from_the_learned_potentials": {"cell_angstrom": [10.5, 10.5, 28.0], "elements": "O Si O O O O Si O O O Si O O O Si O O Si O Si O Si O O O Si O Si Si O Si Si O O O O Si O O O O O Si O O O O O Si Si Si Si O O O O O O O O Si O O Si Si Si O O Si O Si O Hf O O O Hf Hf Hf O O O Hf Hf O O O Hf Hf O O Hf O O O O Hf O O Hf Hf Hf O O O O O O Hf O Hf O O O O O Hf O Hf Hf O Hf O Hf O O O O O O Hf O Hf O O O O O Hf Hf O O O O O O Dy O La O O La Dy O", "tags": "1010111101100101101110101000101111011100001000010010101001000001011011002222222111221221121211111221122211222111212121212121212122112212121112111111111111", "positions_angstrom": [[1.847, 5.274, 15.983], [9.276, 6.598, 8.814], [1.404, 10.382, 10.384], [2.996, 5.014, 5.097], [6.567, 1.145, 11.123], [5.641, 6.129, 15.497], [8.352, 4.687, 11.288], [0.384, 0.645, 12.703], [1.563, 6.036, 6.828], [10.08, 4.379, 11.125], [9.921, 10.469, 13.961], [9.256, 2.443, 7.382], [2.486, 1.594, 8.822], [3.363, 0.877, 14.439], [8.118, 1.306, 7.271], [9.266, 0.922, 10.549], [4.021, 5.354, 12.247], [5.619, 5.34, 8.368], [3.88, 0.858, 11.024], [2.879, 0.392, 9.84], [7.984, 3.258, 10.477], [3.418, 9.474, 7.351], [1.674, 4.371, 13.354], [8.483, 7.932, 8.296], [3.534, 3.489, 14.819], [4.455, 5.193, 5.8], [5.246, 6.572, 5.438], [1.819, 4.564, 6.165], [4.374, 2.124, 14.488], [4.248, 5.209, 7.458], [2.054, 4.067, 14.967], [0.815, 3.812, 10.271], [9.638, 5.814, 15.33], [0.949, 2.356, 11.046], [0.328, 7.123, 8.761], [6.716, 5.038, 11.869], [0.31, 0.84, 11.085], [2.052, 4.743, 10.736], [0.644, 3.569, 8.669], [4.739, 2.2, 7.514], [10.146, 8.079, 6.387], [4.772, 8.794, 6.776], [6.365, 7.619, 15.391], [6.522, 4.073, 7.849], [7.016, 1.912, 6.237], [3.622, 9.763, 8.954], [6.17, 6.789, 7.896], [5.108, 2.157, 13.046], [5.922, 2.996, 6.758], [5.887, 7.631, 6.523], [7.803, 1.669, 10.207], [8.675, 8.676, 6.87], [0.363, 9.575, 15.011], [8.685, 10.321, 6.919], [9.086, 9.342, 13.196], [0.257, 4.085, 6.062], [2.465, 3.141, 6.686], [8.582, 6.09, 10.269], [2.119, 8.528, 7.204], [7.323, 1.287, 8.685], [10.026, 3.853, 7.515], [3.101, 0.407, 6.618], [5.366, 3.873, 5.498], [5.225, 4.797, 11.273], [0.922, 7.451, 7.267], [5.121, 1.811, 11.485], [4.955, 3.261, 10.794], [9.201, 5.213, 7.915], [2.369, 5.447, 12.204], [5.199, 5.583, 9.874], [3.167, 1.871, 7.366], [7.318, 8.254, 6.033], [9.781, 2.395, 21.373], [8.426, 9.399, 22.834], [3.175, 5.895, 22.843], [8.425, 5.894, 22.835], [9.794, 5.894, 21.366], [7.124, 4.142, 22.472], [9.793, 9.396, 21.365], [4.365, 4.188, 17.405], [1.772, 2.58, 18.453], [4.257, 7.626, 17.409], [1.879, 7.644, 22.473], [7.13, 7.645, 22.465], [4.227, 5.91, 19.285], [8.367, 0.659, 20.883], [5.976, 2.397, 22.901], [0.19, 2.198, 17.233], [8.189, 7.624, 18.772], [3.117, 4.137, 20.892], [1.697, 9.389, 19.014], [1.871, 0.647, 22.48], [0.923, 2.92, 15.319], [4.253, 9.437, 19.271], [7.006, 5.908, 18.931], [9.547, 5.937, 19.144], [5.534, 9.396, 17.619], [0.723, 2.395, 22.903], [5.646, 4.142, 21.088], [5.681, 2.516, 17.497], [2.957, 4.182, 18.831], [4.541, 5.895, 21.371], [0.398, 4.142, 21.09], [5.986, 5.9, 22.893], [9.413, 0.596, 17.254], [9.587, 2.339, 19.169], [3.13, 7.647, 20.889], [5.645, 0.649, 21.089], [4.529, 2.396, 21.38], [9.848, 4.089, 17.316], [2.864, 0.604, 18.705], [7.017, 9.304, 19.044], [5.987, 9.393, 22.895], [6.573, 0.642, 17.438], [5.656, 7.646, 21.077], [9.504, 7.737, 17.232], [7.124, 0.648, 22.472], [6.99, 4.228, 17.009], [4.541, 9.397, 21.373], [0.212, 9.407, 17.521], [3.167, 2.398, 22.861], [2.782, 7.612, 18.757], [8.368, 4.136, 20.884], [8.336, 4.182, 18.726], [0.734, 5.898, 22.897], [8.726, 4.497, 12.993], [3.175, 9.398, 22.845], [4.268, 2.279, 19.142], [0.397, 0.649, 21.09], [3.116, 0.659, 20.894], [5.492, 5.884, 17.581], [1.528, 7.851, 17.016], [1.872, 4.142, 22.48], [8.418, 2.397, 22.852], [5.424, 8.927, 15.375], [0.408, 7.646, 21.08], [5.575, 2.214, 15.545], [8.381, 7.647, 20.879], [8.094, 0.659, 18.808], [0.226, 6.025, 17.069], [9.526, 9.405, 19.229], [0.733, 9.392, 22.896], [1.734, 5.784, 18.644], [1.475, 0.506, 17.078], [7.563, 7.25, 14.392], [7.101, 2.534, 18.964], [7.583, 5.033, 14.843], [6.842, 7.698, 17.033], [2.914, 9.504, 15.336], [1.658, 6.817, 12.603], [4.014, 0.21, 17.12], [9.959, 7.34, 13.587], [10.339, 2.933, 13.291], [9.329, 1.383, 14.47]]}, "structure_after_r2SCAN": {"cell_angstrom": [10.5, 10.5, 28.0], "elements": "O Si O O O O Si O O O Si O O O Si O O Si O Si O Si O O O Si O Si Si O Si Si O O O O Si O O O O O Si O O O O O Si Si Si Si O O O O O O O O Si O O Si Si Si O O Si O Si O Hf O O O Hf Hf Hf O O O Hf Hf O O O Hf Hf O O Hf O O O O Hf O O Hf Hf Hf O O O O O O Hf O Hf O O O O O Hf O Hf Hf O Hf O Hf O O O O O O Hf O Hf O O O O O Hf Hf O O O O O O Dy O La O O La Dy O", "tags": "1010111101100101101110101000101111011100001000010010101001000001011011002222222111221221121211111221122211222111212121212121212122112212121112111111111111", "positions_angstrom": [[2.29, 4.804, 16.019], [9.276, 6.598, 8.814], [1.505, 10.409, 10.457], [2.996, 5.014, 5.097], [6.756, 1.081, 11.085], [5.947, 5.682, 15.234], [8.494, 4.575, 11.196], [0.303, 0.611, 12.663], [1.563, 6.036, 6.828], [10.24, 4.635, 11.082], [10.134, 10.313, 14.03], [9.256, 2.443, 7.382], [2.486, 1.594, 8.822], [3.762, 0.582, 14.15], [8.118, 1.306, 7.271], [9.358, 0.788, 10.395], [4.229, 5.194, 12.246], [5.619, 5.34, 8.368], [4.016, 0.865, 10.954], [2.94, 0.412, 9.839], [8.259, 3.198, 10.287], [3.418, 9.474, 7.351], [2.006, 4.155, 13.33], [8.483, 7.932, 8.296], [3.967, 3.192, 14.708], [4.455, 5.193, 5.8], [5.246, 6.572, 5.438], [1.819, 4.564, 6.165], [4.746, 1.836, 14.286], [4.248, 5.209, 7.458], [2.491, 3.717, 14.883], [0.871, 3.854, 10.263], [10.062, 5.252, 14.998], [0.854, 2.394, 11.078], [0.328, 7.123, 8.761], [6.892, 4.917, 11.784], [0.332, 0.834, 11.052], [2.224, 4.611, 10.726], [0.644, 3.569, 8.669], [4.739, 2.2, 7.514], [10.146, 8.079, 6.387], [4.772, 8.794, 6.776], [6.65, 7.176, 15.129], [6.522, 4.073, 7.849], [7.016, 1.912, 6.237], [3.622, 9.763, 8.954], [6.17, 6.789, 7.896], [5.382, 2.165, 12.87], [5.922, 2.996, 6.758], [5.887, 7.631, 6.523], [7.947, 1.622, 10.141], [8.675, 8.676, 6.87], [0.742, 9.289, 14.744], [8.685, 10.321, 6.919], [9.118, 9.262, 13.439], [0.257, 4.085, 6.062], [2.465, 3.141, 6.686], [8.568, 6.059, 10.223], [2.119, 8.528, 7.204], [7.323, 1.287, 8.685], [10.026, 3.853, 7.515], [3.101, 0.407, 6.618], [5.366, 3.873, 5.498], [5.397, 4.707, 11.213], [0.922, 7.451, 7.267], [5.31, 1.773, 11.336], [5.165, 3.205, 10.609], [9.201, 5.213, 7.915], [2.592, 5.284, 12.2], [5.247, 5.591, 9.883], [3.167, 1.871, 7.366], [7.318, 8.254, 6.033], [10.1, 1.899, 21.076], [8.745, 8.903, 22.537], [3.494, 5.399, 22.547], [8.745, 5.399, 22.538], [10.113, 5.398, 21.07], [7.443, 3.646, 22.176], [10.112, 8.9, 21.068], [4.705, 3.698, 17.189], [2.076, 2.123, 18.117], [4.589, 7.15, 17.142], [2.198, 7.149, 22.176], [7.45, 7.15, 22.168], [4.526, 5.44, 18.994], [8.686, 0.163, 20.586], [6.295, 1.901, 22.604], [0.436, 1.679, 16.862], [8.502, 7.152, 18.472], [3.436, 3.642, 20.595], [2.027, 8.925, 18.759], [2.19, 0.151, 22.184], [1.434, 2.526, 15.173], [4.568, 8.966, 18.974], [7.32, 5.445, 18.656], [9.86, 5.459, 18.822], [5.842, 8.93, 17.349], [1.042, 1.899, 22.606], [5.965, 3.647, 20.792], [5.99, 2.022, 17.266], [3.206, 3.734, 18.524], [4.86, 5.4, 21.074], [0.717, 3.647, 20.793], [6.305, 5.404, 22.596], [9.721, 0.008, 17.026], [9.888, 1.837, 18.851], [3.449, 7.151, 20.592], [5.964, 0.153, 20.792], [4.848, 1.901, 21.083], [10.138, 3.603, 17.024], [3.164, 0.179, 18.42], [7.323, 8.807, 18.771], [6.306, 8.898, 22.598], [6.895, 0.158, 17.172], [5.975, 7.151, 20.78], [9.819, 7.255, 16.884], [7.443, 0.152, 22.175], [7.302, 3.757, 16.759], [4.86, 8.901, 21.076], [0.563, 8.912, 17.3], [3.486, 1.902, 22.564], [3.11, 7.148, 18.48], [8.687, 3.64, 20.588], [8.642, 3.681, 18.437], [1.053, 5.403, 22.6], [8.791, 3.916, 12.813], [3.494, 8.902, 22.548], [4.57, 1.776, 18.876], [0.716, 0.154, 20.793], [3.435, 0.163, 20.597], [5.796, 5.406, 17.326], [1.848, 7.373, 16.741], [2.192, 3.646, 22.183], [8.737, 1.901, 22.555], [5.704, 8.472, 15.096], [0.727, 7.15, 20.783], [5.968, 1.758, 15.302], [8.7, 7.152, 20.582], [8.402, 0.159, 18.531], [0.529, 5.536, 16.874], [9.844, 8.854, 18.962], [1.052, 8.897, 22.599], [2.004, 5.36, 18.488], [1.782, 0.029, 16.817], [7.887, 6.799, 14.17], [7.405, 2.045, 18.71], [7.883, 4.598, 14.657], [7.156, 7.248, 16.748], [3.245, 9.179, 15.014], [1.907, 6.654, 12.641], [4.34, -0.207, 16.842], [10.2, 7.224, 13.607], [10.615, 2.842, 13.37], [9.85, 1.226, 14.82]]}, "notes_on_the_results": {"known_limit": "Where our DFT code holds a lanthanide's 4f shell in the core, it uses pslibrary's PAW files with an added f projector. That projector was set by agreement with VASP, so a repeat in VASP isn't wholly independent. "}, "run_times": ["melt and quench of 2 cells with the learned potential PET-MAD, 64 runs (154 atoms): 1,974 to 5,751 s each on 4 vCPUs (AMD EPYC, Intel Xeon).", "r²SCAN relaxation in our DFT code, 128 runs (154 atoms): 101 to 719 s each on 16 vCPUs (AMD EPYC, Intel Xeon).", "HSE06 single point in our DFT code, 4 runs (154 atoms): 476 to 935 s each on 16 vCPUs (AMD EPYC, Intel Xeon)."]}